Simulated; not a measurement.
{"subject": "A step of wet etching: the Si–Si bond of SiH₂(OH)–SiF₃, attacked in water by HO₂⁻, as an oxidant, with 3 further water molecules", "context": "The cluster is a free molecule that stands for one site of silicon, with no lattice to hold it. The etchant is met in the SC-1 clean. Clusters and etchants are crossed systematically, so this needn't be a workable etch, and one step's rate isn't a film's etch rate.", "cluster_smiles": "O[SiH2:1][Si:2](F)(F)F", "etchant_smiles": "[O-:3][OH:4]", "numbered_atoms": "1 is the centre, 2 leaves it, and 3 or an atom like it attacks, and parts from 4. Protons on N, O, S and halogens are free to move, so the names are of the starting forms.", "total_charge": -1, "method": {"search": "A learned potential (OrbMol-v2), with a correction for the solvent that we fitted to DFT, searched at random for the complexes, intermediates and saddles, with protons passing directly or by way of the other molecules. It kept only paths on which the named etchant breaks the named bond, though a water may bind the centre too, and which leave the cluster's other bonds whole. So an attack by another of the molecules, on another bond or on a capping group may be faster. Most of that search ran on a quicker network that we taught to copy the potential, which then refined the lowest. All structures are closed shells, so no path by way of radicals, or of the solid's own electrons and holes, was searched.", "structures_and_vibrations": "B3LYP-D4 in PySCF, in a C-PCM continuum of water with SMD's radii (but at least 2 Å for metals), then converged the lowest candidates, followed each saddle downhill to both its ends by relaxations in short steps, and gave the vibrations, by differences of its forces. Its basis is def2-SVP on H to F, and def2-TZVP on heavier atoms without the main groups' f functions, with diffuse functions on N, chalcogens and halogens. Every structure, vibration and energy here is from DFT or beyond. ", "energies": "Final energies are single points by PySCF, in the def2-TZVPD basis with density fitting, in SMD's continuum of water at 25 °C, with SMD18's radii for Br and I and at least 2 Å for each metal. Elements past Kr have def2's scalar-relativistic core potentials, and there is no other relativity, no spin–orbit coupling and no counterpoise correction. The second continuum is C-PCM, with 1.2 times the van der Waals radii (1.32 Å for H, and at least 2.4 Å for metals) and no surface tensions. The values in a vacuum are on the same structures. There most ions with two or more negative charges don't bind their last electrons, which only the basis holds in. CCSD(T) is a composite estimate of its basis limit in a vacuum, with ωB97M-V's solvation energy added: Hartree–Fock in quadruple zeta, MP2's correlation extrapolated from triple and quadruple zeta (both by PySCF), and Psi4's DLPNO-CCSD(T) less its local MP2 in triple zeta, with its normal cut-offs, but for a tight one on pairs and looser ones on triples. The bases are jun-cc-pV(n+d)Z for H, B to F and Al to Cl, cc-pwCVnZ for the d block, and aug-cc-pwCVnZ less its highest diffuse shell for the heavier p block, with core potentials from Cu on. The d block's outer cores and the heavier p block's d shells are correlated, and other cores are frozen. On 14 small reactions of ours, the local approximation was 0.014 eV (0.6% of their mean size) from canonical CCSD(T) on average, and at most 0.04 eV (3%), and bound every complex a little too weakly.", "charges_and_bond_orders": "Charges, Wiberg's bond orders (both in intrinsic atomic orbitals) and frontier levels are ωB97M-V's in SMD. Atoms are numbered by their lines in that point's own structure, and angles are in degrees.", "free_energies": "A free energy adds to each method's energy the zero-point and thermal terms of a rigid rotor and harmonic oscillator, with Grimme's free-rotor entropy for soft modes, at 1 mol/L. Each state is the lowest arrangement that was found for it, with no symmetry number or entropy of conformers, so values are for one bond. Changes of conformer and of hydrogen bonds, the moves of protons away from an intermediate's centre or within the reactants' and products' complexes, and a metal's uptake of water are all taken to be fast.", "barriers_and_rates": "The barrier is the largest rise in free energy along the path, from the separate reactants, their complex, or any intermediate that is reached before that rise's top. B3LYP-D4, with estimated thermal terms, judges which minima off the path are so reached. But where such a minimum seemed deep enough to raise the barrier, and its way in lay within about 30 kJ/mol of that top, ωB97M-V at 25 °C settles it for all methods. Every method's barrier is along the path that is lowest by ωB97M-V, which needn't be its own lowest. Rates are Eyring's, with no tunnelling or recrossing. The continuum is that of pure water at 25 °C at every temperature, which is a rough stand-in for a hot or concentrated bath, and its own entropy is counted in the energy. Bringing molecules together costs a gas's entropy here, so a barrier from the separate reactants probably grows too fast with temperature, by roughly 15 kJ/mol in 100 K, and these rates give no reliable activation energy."}, "known_errors": "These calculations missed their check against measurements, in every method. On 31 measured rates of molecules in water, ωB97M-V's barriers are 13 kJ/mol (17%) off on average, which is over a hundredfold in rate. It orders 49 of 53 clearly different pairs of molecules' rates rightly, but its differences are about as far off as the measured ones are large. Against 19 etch rates of Si, Ge and their compounds, each taken as one site's barrier, it's 27 kJ/mol (30%) off, and orders only 16 of 21 clear pairs rightly, so it doesn't predict selectivities. Its 22 activation energies are 30 kJ/mol (51%) too low on average. No molecule tested an oxidation, fluoride's attack on Si, or any bond of Si or Ge but Si–O, and nothing tested HfO₂, ZrO₂, a low-k film or any III–V compound but AlN. For Si–Si and Si–H bonds, ωB97M-V's barriers are 4 kJ/mol (5%) off on average against five etch rates of silicon, in baths with no oxidant. In our oxidations by peroxides, ωB97M-V is on average 14 kJ/mol (about 12% of the barrier) above CCSD(T) at 100 highest saddles whose O–O is over 1.7 Å, by up to 49, but on average level with it at 292 shorter ones. So a barrier with a long O–O is probably too high, and its choice between two mechanisms with unlike O–O lengths is unreliable. The products' complex is the lowest oxidised form that was found, which may lie further steps beyond the last saddle. In our own tests, three new searches in place of the one, with an earlier and less thorough way of following them up, moved 102 barriers by 4 kJ/mol (6%) on average, 13 of them by over 10, and by at most 26. Converging and vibrating the structures again in a triple-zeta basis on every atom moved 21 smaller cases' barriers by 1.2 kJ/mol (1.4%) on average, and by at most 4. The forces leave out the grid's response. Adding it, on a finer grid, moved 34 structures' free energies by 0.3 kJ/mol on average (0.4% of a typical barrier), and by at most 3.", "separate_reactants": {"about": "The zero of every level is the cluster alone at 1 mol/L, and the etchant together with its waters at 1 mol/L, each in the continuum. The etchant's waters are arranged as in a further search, for forms with fewer hydrogen bonds, whose softer vibrations lower the free energy. ", "cluster": {"centre": "Si2", "centre's_charge": 0.85, "centre's_neighbours": [{"atoms": "Si2–Si3", "group": "Si(F)(F)(F), which leaves", "length_ang": 2.35, "bond_order": 0.88, "charge": 1.65}, {"atoms": "Si2–O1", "group": "OH", "length_ang": 1.651, "bond_order": 0.76, "charge": -0.91, "hydrogen_bonds_accepted": 0, "angle_from_the_leaving_atom": 109}, {"atoms": "Si2–H8", "group": "H", "length_ang": 1.481, "bond_order": 0.91, "charge": -0.15, "angle_from_the_leaving_atom": 107}, {"atoms": "Si2–H9", "group": "H", "length_ang": 1.476, "bond_order": 0.93, "charge": -0.13, "angle_from_the_leaving_atom": 108}], "highest_filled_eV": -10.71, "lowest_empty_eV": 0.582}, "etchant_with_its_waters": {"molecules": "HO₂⁻ + 3 H₂O", "highest_filled_eV": -8.871, "imaginary_modes_counted_as_real_per_cm": ["54i"]}}, "mechanism": "oxidation in several steps", "lowest_path_found": [{"point": "the reactants' complex", "molecules": "Si₂H₂OF₃⁻ + H₂O₂ + 3 H₂O", "free_energy_at_25_C_kJ_per_mol": {"ωB97M-V": -10.0, "PBE0-D3(BJ)": -10.5, "r²SCAN-D4": -16.2, "LC-ωPBE-D3(BJ)": -4.1, "CCSD(T)": -7.2, "ωB97M-V in C-PCM": -19.0}, "energy_without_thermal_terms_by_ωB97M-V_kJ_per_mol": -83.3, "centre": "Si2", "centre's_charge": 0.83, "centre's_neighbours": [{"atoms": "Si2–Si3", "group": "Si(F)(F)(F), which leaves", "length_ang": 2.358, "bond_order": 0.87, "charge": 1.58}, {"atoms": "Si2–O1", "group": "O", "length_ang": 1.606, "bond_order": 0.9, "charge": -1.02, "hydrogen_bonds_accepted": 3, "angle_from_the_leaving_atom": 115}, {"atoms": "Si2–H13", "group": "H", "length_ang": 1.492, "bond_order": 0.88, "charge": -0.18, "angle_from_the_leaving_atom": 103}, {"atoms": "Si2–H14", "group": "H", "length_ang": 1.493, "bond_order": 0.88, "charge": -0.19, "angle_from_the_leaving_atom": 103}]}, {"point": "saddle 1", "what": "Between the two ends of its descents, Si3–O8 forms, H12 moves from O9 to O1, H15 moves from O8 to O10 and H16 moves from O10 to O9.", "unstable_mode_per_cm": "172i", "that_mode_mostly_changes": ["O9–H16", "O10–H16", "O8–H15"], "free_energy_at_25_C_kJ_per_mol": {"ωB97M-V": 9.6, "PBE0-D3(BJ)": 0.6, "r²SCAN-D4": -11.3, "LC-ωPBE-D3(BJ)": 6.8, "CCSD(T)": 20.4, "ωB97M-V in C-PCM": 7.7}, "energy_without_thermal_terms_by_ωB97M-V_kJ_per_mol": -64.3, "centre": "Si2", "centre's_charge": 0.74, "centre's_neighbours": [{"atoms": "Si2–Si3", "group": "Si(F)(F)(F)(O), which leaves", "length_ang": 2.354, "bond_order": 0.86, "charge": 1.58}, {"atoms": "Si2–O1", "group": "O", "length_ang": 1.629, "bond_order": 0.83, "charge": -1.03, "hydrogen_bonds_accepted": 3, "angle_from_the_leaving_atom": 111}, {"atoms": "Si2–H13", "group": "H", "length_ang": 1.497, "bond_order": 0.89, "charge": -0.19, "angle_from_the_leaving_atom": 109}, {"atoms": "Si2–H14", "group": "H", "length_ang": 1.499, "bond_order": 0.89, "charge": -0.19, "angle_from_the_leaving_atom": 107}], "other_changing_bonds": [{"atoms": "O1–H12", "length_ang": 1.487, "bond_order": 0.21}, {"atoms": "Si3–O8", "length_ang": 1.869, "bond_order": 0.43}, {"atoms": "O8–H15", "length_ang": 1.435, "bond_order": 0.24}, {"atoms": "O9–H12", "length_ang": 1.042, "bond_order": 0.63}, {"atoms": "O9–H16", "length_ang": 1.343, "bond_order": 0.31}, {"atoms": "O10–H15", "length_ang": 1.06, "bond_order": 0.59}, {"atoms": "O10–H16", "length_ang": 1.107, "bond_order": 0.53}], "other_imaginary_modes_counted_as_real_per_cm": ["50i"]}, {"point": "intermediate 1", "what": "an intermediate with the bond whole", "molecules": "Si₂H₄O₃F₃⁻ + 3 H₂O", "free_energy_at_25_C_kJ_per_mol": {"ωB97M-V": -50.3, "PBE0-D3(BJ)": -45.9, "r²SCAN-D4": -55.4, "LC-ωPBE-D3(BJ)": -43.0, "CCSD(T)": -43.9, "ωB97M-V in C-PCM": -60.3}, "energy_without_thermal_terms_by_ωB97M-V_kJ_per_mol": -129.8, "centre": "Si2", "centre's_charge": 0.72, "centre's_neighbours": [{"atoms": "Si2–Si3", "group": "Si(F)(F)(F)(O), which leaves", "length_ang": 2.362, "bond_order": 0.83, "charge": 1.62}, {"atoms": "Si2–O1", "group": "OH", "length_ang": 1.676, "bond_order": 0.71, "charge": -0.91, "hydrogen_bonds_accepted": 1, "angle_from_the_leaving_atom": 117}, {"atoms": "Si2–H13", "group": "H", "length_ang": 1.486, "bond_order": 0.93, "charge": -0.16, "angle_from_the_leaving_atom": 109}, {"atoms": "Si2–H14", "group": "H", "length_ang": 1.492, "bond_order": 0.91, "charge": -0.17, "angle_from_the_leaving_atom": 110}]}, {"point": "saddle 2", "what": "Between the two ends of its descents, Si2–O7 forms, Si2–Si3 breaks, O7–O8 breaks, H12 moves from O1 to O9, H17 moves from O9 to O11 and H21 moves from O11 to O8.", "unstable_mode_per_cm": "410i", "that_mode_mostly_changes": ["O7–O8", "Si2–O7"], "free_energy_at_25_C_kJ_per_mol": {"ωB97M-V": -12.9, "PBE0-D3(BJ)": -22.7, "r²SCAN-D4": -58.6, "LC-ωPBE-D3(BJ)": 12.2, "CCSD(T)": -20.1, "ωB97M-V in C-PCM": -22.4}, "energy_without_thermal_terms_by_ωB97M-V_kJ_per_mol": -92.6, "centre": "Si2", "centre's_charge": 0.77, "centre's_neighbours": [{"atoms": "Si2–Si3", "group": "Si(F)(F)(F)(O), which leaves", "length_ang": 2.445, "bond_order": 0.63, "charge": 1.73}, {"atoms": "Si2–O1", "group": "OH", "length_ang": 1.666, "bond_order": 0.74, "charge": -0.95, "hydrogen_bonds_accepted": 0, "angle_from_the_leaving_atom": 113}, {"atoms": "Si2–O7", "group": "O(O)(Si)", "length_ang": 2.482, "bond_order": 0.18, "charge": -0.61, "hydrogen_bonds_accepted": 0, "angle_from_the_leaving_atom": 40}, {"atoms": "Si2–H13", "group": "H", "length_ang": 1.497, "bond_order": 0.88, "charge": -0.19, "angle_from_the_leaving_atom": 109}, {"atoms": "Si2–H14", "group": "H", "length_ang": 1.493, "bond_order": 0.89, "charge": -0.2, "angle_from_the_leaving_atom": 114}], "other_changing_bonds": [{"atoms": "O7–O8", "length_ang": 1.643, "bond_order": 0.76}]}, {"point": "the products' complex", "molecules": "Si₂H₄O₃F₃⁻ + 3 H₂O", "free_energy_at_25_C_kJ_per_mol": {"ωB97M-V": -636.0, "PBE0-D3(BJ)": -608.3, "r²SCAN-D4": -627.9, "LC-ωPBE-D3(BJ)": -621.4, "CCSD(T)": -641.1, "ωB97M-V in C-PCM": -646.9}, "energy_without_thermal_terms_by_ωB97M-V_kJ_per_mol": -727.6, "centre": "Si2", "centre's_charge": 1.39, "centre's_neighbours": [{"atoms": "Si2–Si3", "group": "Si(F)(F)(F)(O)(O), which leaves", "length_ang": 3.107, "bond_order": 0, "charge": 2.0}, {"atoms": "Si2–O1", "group": "OH", "length_ang": 1.642, "bond_order": 0.79, "charge": -0.95, "hydrogen_bonds_accepted": 0}, {"atoms": "Si2–O8", "group": "O(Si)", "length_ang": 1.635, "bond_order": 0.73, "charge": -1.03, "hydrogen_bonds_accepted": 0}, {"atoms": "Si2–H13", "group": "H", "length_ang": 1.482, "bond_order": 0.86, "charge": -0.22}, {"atoms": "Si2–H14", "group": "H", "length_ang": 1.479, "bond_order": 0.87, "charge": -0.21}]}], "barrier": {"at_25_C_kJ_per_mol": {"ωB97M-V": 65.1, "PBE0-D3(BJ)": 52.0, "r²SCAN-D4": 44.1, "LC-ωPBE-D3(BJ)": 63.9, "CCSD(T)": 67.4, "ωB97M-V in C-PCM": 68.1}, "range_over_the_methods_kJ_per_mol": 24.0, "that_range_as_percent_of_ωB97M-V's_barrier": 37, "by_ωB97M-V_it_runs": "from intermediate 3, a side well that is reached more easily than that top, to saddle 1", "its_parts_by_ωB97M-V_kJ_per_mol": {"energy_in_a_vacuum": 111.6, "the_continuum": -34.5, "zero_point_energy": -14.0, "thermal_enthalpy": -3.3, "minus_T_times_entropy": 5.4}, "the_same_rise_by_the_structures'_B3LYP-D4_kJ_per_mol": 50.2}, "rates": [{"celsius": 25, "barrier_by_ωB97M-V_kJ_per_mol": 65.1, "log10_of_the_rate_per_second_with_1_mol_per_L_of_etchant": {"ωB97M-V": 1.4, "PBE0-D3(BJ)": 3.7, "r²SCAN-D4": 5.1, "LC-ωPBE-D3(BJ)": 1.6, "CCSD(T)": 1.0, "ωB97M-V in C-PCM": 0.9}, "log10_of_the_dilute_rate_constant_from_the_separate_reactants_by_ωB97M-V_L_per_mol_s": "so high that the reactants' meeting would limit it"}, {"celsius": 80, "barrier_by_ωB97M-V_kJ_per_mol": 66.3, "log10_of_the_rate_per_second_with_1_mol_per_L_of_etchant": {"ωB97M-V": 3.1, "PBE0-D3(BJ)": 5.0, "r²SCAN-D4": 6.2, "LC-ωPBE-D3(BJ)": 3.4, "CCSD(T)": 2.7, "ωB97M-V in C-PCM": 2.6}}], "another_path": {"mechanism": "oxidation in several steps", "points": ["the reactants' complex", {"point": "saddle 3", "what": "Between the two ends of its descents, Si3–O8 forms and H15 moves from O8 to O10.", "unstable_mode_per_cm": "536i", "that_mode_mostly_changes": ["O8–H15", "O10–H15"], "free_energy_at_25_C_kJ_per_mol": {"ωB97M-V": 7.7, "PBE0-D3(BJ)": 0.7, "r²SCAN-D4": -11.4, "LC-ωPBE-D3(BJ)": 8.7, "CCSD(T)": 18.2, "ωB97M-V in C-PCM": 4.6}, "energy_without_thermal_terms_by_ωB97M-V_kJ_per_mol": -69.4, "note": "By ωB97M-V, with the thermal terms, it lies under a neighbouring minimum, and so is no barrier from that side.", "centre": "Si2", "centre's_charge": 0.78, "centre's_neighbours": [{"atoms": "Si2–Si3", "group": "Si(F)(F)(F)(O), which leaves", "length_ang": 2.356, "bond_order": 0.86, "charge": 1.55}, {"atoms": "Si2–O1", "group": "O", "length_ang": 1.617, "bond_order": 0.88, "charge": -1.09, "hydrogen_bonds_accepted": 2, "angle_from_the_leaving_atom": 111}, {"atoms": "Si2–H13", "group": "H", "length_ang": 1.497, "bond_order": 0.88, "charge": -0.2, "angle_from_the_leaving_atom": 107}, {"atoms": "Si2–H14", "group": "H", "length_ang": 1.499, "bond_order": 0.88, "charge": -0.2, "angle_from_the_leaving_atom": 105}], "other_changing_bonds": [{"atoms": "Si3–O8", "length_ang": 1.951, "bond_order": 0.38}, {"atoms": "O8–H15", "length_ang": 1.217, "bond_order": 0.41}, {"atoms": "O10–H15", "length_ang": 1.203, "bond_order": 0.43}]}, {"point": "intermediate 2", "what": "an intermediate with the bond whole", "molecules": "Si₂H₃O₃F₃²⁻ + H₃O⁺ + 2 H₂O", "free_energy_at_25_C_kJ_per_mol": {"ωB97M-V": 14.2, "PBE0-D3(BJ)": 7.2, "r²SCAN-D4": -4.9, "LC-ωPBE-D3(BJ)": 15.3, "CCSD(T)": 24.9, "ωB97M-V in C-PCM": 14.7}, "energy_without_thermal_terms_by_ωB97M-V_kJ_per_mol": -69.8, "centre": "Si2", "centre's_charge": 0.75, "centre's_neighbours": [{"atoms": "Si2–Si3", "group": "Si(F)(F)(F)(O), which leaves", "length_ang": 2.356, "bond_order": 0.86, "charge": 1.56}, {"atoms": "Si2–O1", "group": "O", "length_ang": 1.622, "bond_order": 0.87, "charge": -1.09, "hydrogen_bonds_accepted": 2, "angle_from_the_leaving_atom": 111}, {"atoms": "Si2–H13", "group": "H", "length_ang": 1.501, "bond_order": 0.88, "charge": -0.2, "angle_from_the_leaving_atom": 106}, {"atoms": "Si2–H14", "group": "H", "length_ang": 1.499, "bond_order": 0.88, "charge": -0.2, "angle_from_the_leaving_atom": 109}]}, {"point": "saddle 4", "what": "Between the two ends of its descents, H18 moves from O10 to O11 and H21 moves from O11 to O1.", "unstable_mode_per_cm": "606i", "that_mode_mostly_changes": ["O11–H18", "O10–H18"], "free_energy_at_25_C_kJ_per_mol": {"ωB97M-V": 8.1, "PBE0-D3(BJ)": -0.8, "r²SCAN-D4": -14.0, "LC-ωPBE-D3(BJ)": 7.5, "CCSD(T)": 20.2, "ωB97M-V in C-PCM": 6.7}, "energy_without_thermal_terms_by_ωB97M-V_kJ_per_mol": -68.4, "note": "By ωB97M-V, with the thermal terms, it lies under a neighbouring minimum, and so is no barrier from that side.", "centre": "Si2", "centre's_charge": 0.75, "centre's_neighbours": [{"atoms": "Si2–Si3", "group": "Si(F)(F)(F)(O), which leaves", "length_ang": 2.356, "bond_order": 0.86, "charge": 1.57}, {"atoms": "Si2–O1", "group": "O", "length_ang": 1.628, "bond_order": 0.84, "charge": -1.07, "hydrogen_bonds_accepted": 2, "angle_from_the_leaving_atom": 111}, {"atoms": "Si2–H13", "group": "H", "length_ang": 1.5, "bond_order": 0.89, "charge": -0.2, "angle_from_the_leaving_atom": 107}, {"atoms": "Si2–H14", "group": "H", "length_ang": 1.497, "bond_order": 0.89, "charge": -0.19, "angle_from_the_leaving_atom": 109}], "other_changing_bonds": [{"atoms": "O1–H21", "length_ang": 1.387, "bond_order": 0.28}, {"atoms": "O10–H18", "length_ang": 1.153, "bond_order": 0.48}, {"atoms": "O11–H18", "length_ang": 1.274, "bond_order": 0.37}, {"atoms": "O11–H21", "length_ang": 1.083, "bond_order": 0.57}]}, "intermediate 1", "saddle 2", "the products' complex"], "barrier_at_25_C_kJ_per_mol": {"ωB97M-V": 69.7, "PBE0-D3(BJ)": 58.5, "r²SCAN-D4": 50.4, "LC-ωPBE-D3(BJ)": 67.0, "CCSD(T)": 72.0, "ωB97M-V in C-PCM": 75.1}}, "other_minima": [{"point": "intermediate 3", "what": "an intermediate with the bond whole", "molecules": "Si₂H₄O₂F₃⁻ + H₂O₂ + 2 H₂O", "free_energy_at_25_C_kJ_per_mol": {"ωB97M-V": -55.5, "PBE0-D3(BJ)": -51.4, "r²SCAN-D4": -55.3, "LC-ωPBE-D3(BJ)": -51.7, "CCSD(T)": -47.0, "ωB97M-V in C-PCM": -60.4}, "energy_without_thermal_terms_by_ωB97M-V_kJ_per_mol": -141.3, "centre": "Si2", "centre's_charge": 0.72, "centre's_neighbours": [{"atoms": "Si2–Si3", "group": "Si(F)(F)(F)(O), which leaves", "length_ang": 2.344, "bond_order": 0.85, "charge": 1.61}, {"atoms": "Si2–O1", "group": "OH", "length_ang": 1.672, "bond_order": 0.72, "charge": -0.91, "hydrogen_bonds_accepted": 1, "angle_from_the_leaving_atom": 117}, {"atoms": "Si2–H13", "group": "H", "length_ang": 1.494, "bond_order": 0.9, "charge": -0.18, "angle_from_the_leaving_atom": 109}, {"atoms": "Si2–H14", "group": "H", "length_ang": 1.488, "bond_order": 0.92, "charge": -0.17, "angle_from_the_leaving_atom": 111}]}, {"point": "intermediate 4", "what": "an intermediate with the bond whole", "molecules": "Si₂H₄O₃F₃⁻ + 3 H₂O", "free_energy_at_25_C_kJ_per_mol": {"ωB97M-V": 6.0, "PBE0-D3(BJ)": 5.6, "r²SCAN-D4": -4.6, "LC-ωPBE-D3(BJ)": 11.1, "CCSD(T)": 13.9, "ωB97M-V in C-PCM": -2.2}, "energy_without_thermal_terms_by_ωB97M-V_kJ_per_mol": -78.9, "centre": "Si2", "centre's_charge": 0.76, "centre's_neighbours": [{"atoms": "Si2–Si3", "group": "Si(F)(F)(F)(O), which leaves", "length_ang": 2.343, "bond_order": 0.88, "charge": 1.61}, {"atoms": "Si2–O1", "group": "OH", "length_ang": 1.661, "bond_order": 0.75, "charge": -0.93, "hydrogen_bonds_accepted": 1, "angle_from_the_leaving_atom": 110}, {"atoms": "Si2–H13", "group": "H", "length_ang": 1.489, "bond_order": 0.9, "charge": -0.17, "angle_from_the_leaving_atom": 109}, {"atoms": "Si2–H14", "group": "H", "length_ang": 1.486, "bond_order": 0.92, "charge": -0.16, "angle_from_the_leaving_atom": 110}]}], "ways_into_side_wells": [{"from": "the reactants' complex", "to": "intermediate 3", "point": "saddle 5", "what": "Between the two ends of its descents, Si3–O10 forms, H18 moves from O10 to O11 and H21 moves from O11 to O1.", "unstable_mode_per_cm": "832i", "that_mode_mostly_changes": ["O11–H21", "O1–H21"], "free_energy_at_25_C_kJ_per_mol": {"ωB97M-V": 9.6, "PBE0-D3(BJ)": 1.0, "r²SCAN-D4": -6.8, "LC-ωPBE-D3(BJ)": 8.0, "CCSD(T)": 18.7, "ωB97M-V in C-PCM": -0.6}, "energy_without_thermal_terms_by_ωB97M-V_kJ_per_mol": -62.2, "centre": "Si2", "centre's_charge": 0.78, "centre's_neighbours": [{"atoms": "Si2–Si3", "group": "Si(F)(F)(F)(O), which leaves", "length_ang": 2.357, "bond_order": 0.87, "charge": 1.59}, {"atoms": "Si2–O1", "group": "OH", "length_ang": 1.632, "bond_order": 0.83, "charge": -0.99, "hydrogen_bonds_accepted": 1, "angle_from_the_leaving_atom": 114}, {"atoms": "Si2–H13", "group": "H", "length_ang": 1.495, "bond_order": 0.89, "charge": -0.19, "angle_from_the_leaving_atom": 106}, {"atoms": "Si2–H14", "group": "H", "length_ang": 1.491, "bond_order": 0.89, "charge": -0.19, "angle_from_the_leaving_atom": 107}], "other_changing_bonds": [{"atoms": "O1–H21", "length_ang": 1.194, "bond_order": 0.44}, {"atoms": "Si3–O10", "length_ang": 1.978, "bond_order": 0.36}, {"atoms": "O10–H18", "length_ang": 1.058, "bond_order": 0.6}, {"atoms": "O11–H18", "length_ang": 1.445, "bond_order": 0.24}, {"atoms": "O11–H21", "length_ang": 1.223, "bond_order": 0.41}]}, {"from": "the reactants' complex", "to": "intermediate 4", "point": "saddle 6", "what": "Between the two ends of its descents, Si3–O8 forms and H20 moves from O7 to O1.", "unstable_mode_per_cm": "595i", "that_mode_mostly_changes": ["O7–H20", "O1–H20"], "free_energy_at_25_C_kJ_per_mol": {"ωB97M-V": 1.2, "PBE0-D3(BJ)": -1.0, "r²SCAN-D4": -13.3, "LC-ωPBE-D3(BJ)": 6.3, "CCSD(T)": 10.1, "ωB97M-V in C-PCM": -6.3}, "energy_without_thermal_terms_by_ωB97M-V_kJ_per_mol": -73.4, "note": "By ωB97M-V, with the thermal terms, it lies under a neighbouring minimum, and so is no barrier from that side.", "centre": "Si2", "centre's_charge": 0.8, "centre's_neighbours": [{"atoms": "Si2–Si3", "group": "Si(F)(F)(F)(O), which leaves", "length_ang": 2.35, "bond_order": 0.88, "charge": 1.58}, {"atoms": "Si2–O1", "group": "OH", "length_ang": 1.632, "bond_order": 0.82, "charge": -0.99, "hydrogen_bonds_accepted": 1, "angle_from_the_leaving_atom": 110}, {"atoms": "Si2–H13", "group": "H", "length_ang": 1.49, "bond_order": 0.9, "charge": -0.17, "angle_from_the_leaving_atom": 107}, {"atoms": "Si2–H14", "group": "H", "length_ang": 1.49, "bond_order": 0.89, "charge": -0.18, "angle_from_the_leaving_atom": 107}], "other_changing_bonds": [{"atoms": "O1–H20", "length_ang": 1.165, "bond_order": 0.47}, {"atoms": "Si3–O8", "length_ang": 2.154, "bond_order": 0.26}, {"atoms": "O7–H20", "length_ang": 1.261, "bond_order": 0.38}]}], "net_reaction": {"about": "That bond's reaction with the neutral reagent, between separate molecules in the continuum with no explicit water, each at 1 mol/L but for water, which is pure. The path's own products may differ from these, as by taking up water. Against eight measured equilibria, ωB97M-V's net reactions are 28 kJ/mol (109%) too favourable for the four in which HF replaces a borate's OH, and 6 (47%) off on average for the rest.", "smiles": "OO + O[SiH2][Si](F)(F)F >> O + O[SiH2]O[Si](F)(F)F", "free_energy_at_25_C_kJ_per_mol": {"ωB97M-V": -571.3, "PBE0-D3(BJ)": -547.7, "r²SCAN-D4": -565.0, "LC-ωPBE-D3(BJ)": -559.6, "CCSD(T)": -585.9, "ωB97M-V in C-PCM": -574.1}, "energy_without_thermal_terms_by_ωB97M-V_kJ_per_mol": -588.7}, "other_saddles_or_held_points": {"about": "These are the structures' own B3LYP-D4 energies, with no thermal terms, above the reactants' complex. None is on the paths above.", "list": [{"between": ["intermediate 1", "an intermediate with the bond whole"], "is_a_saddle": true, "energy_kJ_per_mol": -11.5, "changing_bonds_ang": ["Si–O 2.84"]}, {"between": ["the products' complex", "an intermediate with the bond whole"], "is_a_saddle": true, "energy_kJ_per_mol": -4.0, "changing_bonds_ang": ["Si–Si 2.45", "Si–O 2.48", "O–O 1.67"]}, {"between": ["intermediate 3", "an intermediate with the bond whole"], "is_a_saddle": true, "energy_kJ_per_mol": 24.8, "changing_bonds_ang": ["Si–O 1.93", "O–H 1.50", "O–H 1.48", "O–H 1.04", "O–H 1.21", "O–H 1.04", "O–H 1.21"]}]}, "starts_in_the_search": 8340, "doubts": ["Some of these results are doubtful; see the notes after them."], "series": ["SiH₂(OH) bound to a substituted Si, in which what changes is the group that leaves", "SiH₂(OH)–SiF₃ with each etchant"], "structures_ang": {"the separate cluster": ["O 0.726 1.926 -0.126", "Si 1.017 0.336 0.210", "Si -0.917 -0.915 -0.255", "F -1.420 -0.778 -1.772", "F -0.752 -2.492 -0.010", "F -2.179 -0.480 0.635", "H 0.068 2.417 0.393", "H 1.367 0.093 1.629", "H 2.088 -0.108 -0.704"], "the reactants' complex": ["O 0.022 1.099 0.329", "Si -1.314 0.876 -0.534", "Si -1.046 -0.490 -2.438", "F -2.394 -0.238 -3.324", "F -1.100 -2.099 -2.314", "F 0.088 -0.136 -3.530", "O 2.008 -0.152 -0.736", "O 1.174 -1.214 -1.244", "O 0.780 3.497 1.232", "O 0.275 -0.403 2.496", "O 0.672 -2.607 0.969", "H 1.444 -3.085 1.307", "H -1.885 2.132 -1.103", "H -2.413 0.194 0.212", "H 1.012 -1.785 -0.435", "H 0.485 2.603 0.901", "H 0.781 3.412 2.196", "H 0.145 0.209 1.711", "H -0.566 -0.384 2.978", "H 1.310 0.434 -0.285", "H 0.521 -1.864 1.612"], "saddle 1": ["O 0.071 -0.773 -1.000", "Si 1.387 0.184 -0.906", "Si 0.970 2.085 0.419", "F 0.253 3.441 -0.173", "F 2.522 2.729 0.107", "F 1.249 2.173 2.042", "O -1.548 1.123 -0.161", "O -0.703 1.457 0.968", "O -0.505 -2.305 0.921", "O -0.930 -0.492 2.506", "O -0.858 -1.683 -3.313", "H -0.226 -1.730 0.098", "H 1.857 0.624 -2.257", "H 2.557 -0.524 -0.292", "H -0.841 0.366 1.890", "H -0.749 -1.358 1.842", "H 0.273 -2.826 1.173", "H -1.845 -0.534 2.831", "H -0.503 -1.319 -2.450", "H -1.077 0.312 -0.540", "H -1.352 -0.949 -3.705"], "intermediate 1": ["O 1.865 -0.937 -0.508", "Si 1.484 0.320 -1.550", "Si -0.335 1.702 -0.952", "F -1.899 1.310 -1.272", "F -0.149 2.383 -2.522", "F -0.312 3.211 -0.291", "O -1.434 1.234 1.528", "O -0.332 0.913 0.624", "O 1.774 -0.008 2.043", "O -0.376 -2.565 -0.001", "O -2.457 -1.261 1.263", "H -1.722 -1.716 0.782", "H 1.162 -0.358 -2.833", "H 2.697 1.156 -1.786", "H 2.390 0.700 2.282", "H 0.982 0.449 1.665", "H -0.645 -2.937 -0.854", "H 0.418 -2.018 -0.203", "H 2.007 -0.675 0.438", "H -1.916 0.364 1.505", "H -3.202 -1.267 0.643"], "saddle 2": ["O -1.672 1.169 -1.349", "Si -2.408 -0.137 -0.622", "Si -1.487 -0.673 1.578", "F -0.589 -1.175 2.877", "F -1.688 0.848 2.172", "F -2.785 -1.586 2.032", "O -0.333 -1.020 0.417", "O 1.191 -1.491 0.807", "O 1.051 1.432 -1.259", "O 1.887 -1.133 -1.865", "O 1.939 1.083 1.287", "H -0.687 1.237 -1.310", "H -3.829 0.304 -0.456", "H -2.460 -1.294 -1.565", "H 1.519 -1.496 -0.126", "H 1.400 2.233 -1.679", "H 1.377 1.448 -0.321", "H 2.836 -1.146 -2.060", "H 1.656 -0.178 -1.779", "H 1.378 1.454 1.984", "H 1.701 0.120 1.240"], "the products' complex": ["O -1.869 -0.032 1.594", "Si -0.650 -0.980 2.151", "Si 1.799 0.294 0.725", "F 1.850 1.062 2.252", "F 1.831 -0.418 -0.839", "F 3.377 -0.118 0.901", "O -2.185 -0.149 -1.059", "O 0.690 -0.822 1.229", "O -0.694 2.058 -1.778", "O -0.236 -2.050 -1.610", "O 1.374 1.742 -0.006", "H 1.292 2.476 0.621", "H -1.012 -2.416 2.089", "H -0.415 -0.567 3.552", "H -0.106 -2.215 -2.556", "H -1.569 -0.879 -1.305", "H -1.709 0.663 -1.359", "H 0.537 -1.509 -1.339", "H -2.050 -0.072 0.610", "H 0.092 1.940 -1.191", "H -0.347 1.993 -2.681"], "saddle 3": ["O -0.023 -0.675 -2.120", "Si 1.346 0.015 -1.607", "Si 0.900 1.852 -0.201", "F 0.371 3.305 -0.740", "F 2.507 2.377 -0.128", "F 0.818 1.760 1.447", "O -1.613 1.183 -1.336", "O -0.976 1.339 -0.049", "O 0.364 -0.566 3.033", "O -1.590 -0.643 1.196", "O -1.085 -2.480 -0.596", "H 0.769 0.228 2.638", "H 2.226 0.502 -2.716", "H 2.208 -0.907 -0.797", "H -1.286 0.350 0.588", "H -0.901 -0.730 1.913", "H 1.035 -1.261 2.941", "H -1.441 -1.413 0.556", "H -1.881 -2.814 -1.036", "H -1.085 0.397 -1.738", "H -0.664 -1.821 -1.249"], "intermediate 2": ["O 1.630 -1.473 0.580", "Si 2.143 0.022 0.219", "Si 0.914 0.930 -1.574", "F 1.214 0.596 -3.158", "F 1.898 2.328 -1.657", "F -0.425 1.899 -1.389", "O 0.295 -1.740 -1.635", "O -0.345 -0.442 -1.531", "O -2.091 1.945 0.909", "O -1.912 -0.622 0.433", "O -0.381 -1.685 2.126", "H -2.966 2.342 0.779", "H 1.982 0.982 1.362", "H 3.602 0.078 -0.122", "H -1.285 -0.557 -0.403", "H -2.070 0.339 0.705", "H -1.573 2.200 0.122", "H -1.338 -1.080 1.181", "H -0.568 -2.627 2.259", "H 0.802 -1.796 -0.753", "H 0.473 -1.640 1.545"], "saddle 4": ["O 1.594 -1.456 0.628", "Si 2.124 0.031 0.232", "Si 0.905 0.921 -1.577", "F 1.246 0.605 -3.156", "F 1.884 2.328 -1.629", "F -0.440 1.888 -1.406", "O 0.326 -1.736 -1.663", "O -0.333 -0.447 -1.558", "O -2.075 1.972 0.913", "O -1.924 -0.650 0.470", "O -0.400 -1.653 2.066", "H -2.942 2.385 0.774", "H 1.981 1.005 1.364", "H 3.583 0.042 -0.107", "H -1.337 -0.584 -0.363", "H -2.080 0.303 0.732", "H -1.560 2.185 0.112", "H -1.249 -1.142 1.265", "H -0.603 -2.593 2.193", "H 0.792 -1.807 -0.769", "H 0.507 -1.598 1.478"], "intermediate 3": ["O -1.622 0.096 -0.611", "Si -1.758 0.088 1.056", "Si 0.187 -0.372 2.280", "F 1.279 0.828 2.584", "F 1.105 -0.777 0.823", "F -0.696 0.053 3.695", "O 2.462 0.682 -0.943", "O 1.740 0.473 -2.172", "O 0.565 -1.854 2.955", "O -0.330 2.137 -1.905", "O -0.056 -1.666 -1.935", "H -0.876 1.489 -1.396", "H -2.822 -0.881 1.458", "H -2.277 1.443 1.385", "H 0.664 -1.010 -2.082", "H -1.101 -0.624 -1.057", "H 1.953 0.142 -0.288", "H -0.150 2.861 -1.286", "H 1.018 1.168 -2.124", "H 1.113 -2.412 2.383", "H -0.398 -1.866 -2.820"], "intermediate 4": ["O -0.790 1.601 0.411", "Si -1.992 1.005 -0.568", "Si -1.146 -0.707 -1.925", "F -2.627 -0.977 -2.677", "F -1.012 -2.268 -1.458", "F -0.382 -0.394 -3.329", "O 1.150 0.782 -1.001", "O 0.631 -0.580 -1.099", "O 3.179 0.398 0.684", "O -0.447 0.212 2.753", "O 1.164 -1.440 1.264", "H 2.009 -0.935 1.271", "H -2.582 2.069 -1.426", "H -3.081 0.468 0.290", "H 0.755 -0.982 -0.160", "H 3.951 0.076 0.195", "H 2.485 0.594 -0.013", "H -0.635 0.778 1.964", "H -1.306 -0.155 3.010", "H 0.106 1.390 -0.062", "H 0.572 -0.934 1.875"], "saddle 5": ["O 0.613 -0.641 1.030", "Si -0.622 0.064 1.831", "Si -1.587 1.892 0.696", "F -3.128 1.642 1.337", "F -2.114 1.740 -0.842", "F -1.555 3.431 1.257", "O 1.350 -2.445 -2.408", "O 0.541 -1.293 -2.737", "O 0.336 -3.092 -0.001", "O 0.125 2.410 -0.148", "O 1.424 0.443 -0.967", "H -0.611 -3.297 -0.039", "H -0.203 0.576 3.172", "H -1.706 -0.928 2.081", "H 0.906 -0.586 -2.118", "H 0.705 2.955 0.410", "H 0.394 -2.196 0.437", "H 0.722 1.639 -0.557", "H 2.383 0.571 -0.943", "H 0.951 -2.753 -1.545", "H 1.076 -0.132 0.055"], "saddle 6": ["O 1.534 -0.604 0.699", "Si 2.089 0.897 0.378", "Si 1.081 1.723 -1.578", "F 1.314 1.017 -3.020", "F 2.106 3.003 -1.845", "F -0.275 2.623 -1.587", "O 0.103 -1.150 -1.172", "O -0.419 0.191 -1.367", "O -1.594 -2.754 0.214", "O -1.856 0.751 0.747", "O -0.626 -1.121 2.309", "H -1.059 -2.152 -0.370", "H 1.778 1.860 1.472", "H 3.564 0.936 0.166", "H -1.026 0.368 -0.573", "H -2.796 0.526 0.670", "H -2.518 -2.530 0.026", "H -1.489 0.119 1.420", "H -1.011 -1.822 1.736", "H 0.867 -0.962 -0.186", "H 0.234 -0.921 1.862"]}, "notes_on_the_results": {"doubts": ["By ωB97M-V, the way into intermediate 3 is within 4 kJ/mol of the highest top still to be crossed, so it's uncertain whether that minimum is reached. Without it the barrier is 37 kJ/mol."]}, "run_times": ["search by a learned potential (OrbMol-v2) plus a model of solvation, 3 runs (12 to 21 atoms): 128 to 1,240 s each on 16 vCPUs (AMD EPYC).", "convergence of saddles, with the descents to their ends, by B3LYP-D4 in C-PCM water, in PySCF, 10 runs (21 atoms): 354 to 651 s each on 8 vCPUs (AMD EPYC, Intel Xeon).", "relaxation of the lowest candidates by B3LYP-D4 in C-PCM water, in PySCF, 6 runs (21 atoms): 218 to 377 s each on 8 vCPUs (AMD EPYC, Intel Xeon).", "vibrations by B3LYP-D4 in C-PCM water, in PySCF, 12 runs (21 atoms): 407 to 747 s each on 16 vCPUs (AMD EPYC, Intel Xeon).", "def2-TZVPD single points in PySCF, in four functionals in SMD water, and in ωB97M-V also in C-PCM and a vacuum, 21 runs (3 to 21 atoms): 18 to 948 s each on 4 vCPUs (AMD EPYC, Intel Xeon).", "search by a learned potential (OrbMol-v2) plus a model of solvation, 4 runs (3 to 10 atoms): 10 to 271 s each on 4 vCPUs (AMD EPYC).", "relaxation of the lowest candidates by B3LYP-D4 in C-PCM water, in PySCF, 6 runs (3 to 12 atoms): 17 to 430 s each on 4 vCPUs (AMD EPYC).", "vibrations by B3LYP-D4 in C-PCM water, in PySCF, 6 runs (3 to 12 atoms): 7 to 237 s each on 4 vCPUs (AMD EPYC).", "search by a learned potential (OrbMol-v2) plus a model of solvation, with no result as it stopped with an error: 42 s on 16 vCPUs (Intel Xeon)."]}